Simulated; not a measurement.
{"material": "amorphous SiO₂/largely crystalline HfO₂ with an oxide layer of 75% P and 25% Pr", "family": "dipole layers between amorphous silica and largely crystalline hafnia", "design": {"dopant": "P", "codopant": "Pr", "share": 25}, "added_cations_1e14_per_cm2": {"P": 5.44, "Pr": 1.81}, "method": "Learned potentials made this structure. NEP89 quenched the two films, and PET-MAD relaxed them, and then, with every mass set to 25 u, melted the middle of the stack at 5000 K, held it at 3200 K for 4.5 ps, cooled it to 1400 K in 9 ps and then to 100 K, and relaxed it. r²SCAN in our DFT code at 500 eV (PAW, Γ point, dipole correction) then relaxed it for up to 12 steps, towards 0.12 eV/Å. Atoms tagged 0 stayed where the potentials put them, and those tagged 2 moved as one body. The undoped stacks' and crystalline oxides' values were calculated beforehand in our DFT code, with the same PAW files. A threshold shift is the vacuum step of a blank, which is the same stack with a layer of HfO₂, less this stack's. The learned potential is poor for open 4f shells, so it melted La in place of Pr, and only the DFT relaxation tells the two apart. There Pr is trivalent, with its 4f electrons held in the core, so their levels are left out of the gap. In trials with P alone, no chain of bonds joined the silica to the hafnia in 3 of 16 cells. The shift of such a cell is that of two separate faces with the oxide between them, and not of a bonded gate stack.", "check_against_measurements": "This method missed its check: for six elements, differences between mean shifts were 0.32 V off, where 0.25 was allowed and predicting no change gives 0.44. That supports a large change's direction, and not its size. The other quantities are unchecked. No measured shift was compared for P. No measured shift was compared for Pr.", "limits": "There is no silicon channel, gate metal or fixed charge, and the layer was put at the interface by hand. The potentials have no explicit long-range electrostatics. PET-MAD's energies favour large dipoles more than r²SCAN's do, so it probably exaggerates differences between layers. The slab's free faces can set its gap. The melt's height is fixed by an assumed volume for each oxide, which the added thickness mostly repeats.", "note": "This is one small glass. Its step scatters from glass to glass by 0.6 to 1.2 V, depending on the layer, so only the mean of many is a prediction. A state's shares are as our DFT code divides it among the atoms, and another division would give other shares.", "caution": "Some of these results are doubtful; see the notes after them.", "zero_of_the_shifts": "The blank only adds HfO₂ to HfO₂, which should shift nothing, yet its vacuum step lies 0.26 ± 0.05 V from that of the stack with no layer, for an unknown cause. So the zero of these shifts is unsure by about that much, and those from the blank were mostly more negative than the measured ones.", "threshold_shift_of_all_cells_V": {"mean": -0.481, "standard_error": 0.098, "cells": 127, "mean_from_the_stack_with_no_layer": -0.208}, "r2SCAN": {"vacuum_step_hafnia_less_silica_eV": 0.139, "slab_gap_eV": 2.376, "highest_filled_state_shares": {"Si": 0.0, "O": 0.95, "Hf": 0.04, "P": 0.01, "Pr": 0.0}, "lowest_empty_state_shares": {"Si": 0.5, "O": 0.5, "Hf": 0.0, "P": 0.0, "Pr": 0.0}, "threshold_shift_V": -2.071, "largest_force_left_eV_per_angstrom": 0.116, "dopants": {"P": {"effective_coordination_number": 3.87, "oxygen_bond_angstrom": 1.531, "share_of_its_oxygens_on_Si": 0.04, "share_of_its_oxygens_on_Hf": 0.65}, "Pr": {"effective_coordination_number": 5.43, "oxygen_bond_angstrom": 2.386, "share_of_its_oxygens_on_Si": 0.17, "share_of_its_oxygens_on_Hf": 0.33}}, "Si_O_Si_bridges": 45, "oxygens_on_one_Si": 5, "O_O_bonds": 0}, "structure_from_the_learned_potentials": {"cell_angstrom": [10.5, 10.5, 30.0], "elements": "Si O O O O Si Si O O O Si O Si O O Si Si O Si Si O O O O O O O Si O O Si O O O O O O O Si O Si Si O O Si O Si O O O O Si O O O O Si O O O Si O O Si O O Si O O Si Si Si O Hf Hf O O O O O O O O Hf O Hf O O O O O Hf O Hf O Hf O O O O O Hf Hf O O Hf Hf O O O O O Hf Hf O O O O Hf Hf O O O O Hf Hf O O O O Hf Hf O O Hf Hf O Hf Hf O O O Hf O P P O O O P Pr O O O O O O O P O Pr O P O O O O O P O", "tags": "00000101101101110010101010110010110000110110010101101101111000011010010022122212111111222121212112212111221211122211112212211211122222211221221111111111111111111111111111", "positions_angstrom": [[2.89, 8.423, 5.696], [7.888, 6.806, 6.044], [8.286, 2.009, 7.023], [9.665, 8.575, 5.548], [4.387, 8.602, 5.121], [7.902, 3.356, 14.623], [6.776, 9.222, 8.578], [4.162, 3.363, 9.719], [0.062, 4.749, 12.468], [8.072, 8.752, 7.714], [9.238, 0.039, 12.43], [0.294, 5.802, 10.078], [1.938, 3.24, 6.763], [7.311, 0.01, 9.406], [8.588, 6.387, 12.795], [9.206, 5.879, 9.781], [1.843, 8.073, 8.237], [3.144, 2.26, 6.284], [8.241, 7.667, 11.881], [1.388, 6.0, 6.238], [6.213, 2.11, 10.448], [4.971, 0.527, 5.531], [1.775, 8.802, 12.493], [1.742, 9.541, 5.339], [8.55, 4.72, 10.726], [8.966, 5.626, 8.233], [8.612, 7.293, 10.324], [8.956, 4.887, 12.306], [0.643, 9.047, 7.696], [0.4, 2.81, 6.459], [0.544, 1.044, 9.916], [2.182, 4.626, 6.0], [4.095, 7.987, 11.392], [8.132, 3.786, 13.096], [7.006, 9.18, 5.286], [5.868, 2.868, 5.975], [1.496, 6.551, 7.77], [10.315, 5.756, 5.94], [2.474, 7.924, 11.388], [6.056, 8.221, 9.619], [8.16, 8.385, 6.12], [6.73, 0.64, 10.798], [10.138, 1.263, 16.977], [10.125, 0.452, 6.068], [8.85, 5.644, 6.609], [2.057, 1.503, 9.975], [0.329, 9.528, 6.158], [2.016, 8.283, 9.818], [4.987, 1.571, 8.035], [7.898, 0.748, 11.878], [2.198, 6.34, 11.706], [9.874, 1.693, 7.04], [10.36, 0.512, 11.199], [5.51, 10.2, 11.288], [2.157, 7.042, 5.261], [6.677, 7.99, 12.103], [5.532, 8.575, 11.124], [1.908, 3.853, 10.966], [9.154, 8.935, 12.273], [5.635, 9.435, 7.451], [4.702, 1.822, 6.442], [6.578, 3.609, 8.337], [3.113, 8.473, 7.313], [1.129, 5.222, 11.347], [9.522, 0.464, 13.917], [1.97, 3.516, 8.348], [2.591, 3.093, 9.757], [10.328, 1.296, 8.525], [8.047, 4.34, 6.145], [5.506, 2.676, 9.131], [7.188, 3.207, 6.867], [5.518, 9.542, 5.838], [3.481, 2.094, 23.052], [10.48, 0.624, 24.445], [8.462, 0.921, 15.71], [6.977, 2.094, 23.056], [5.226, 4.582, 24.821], [5.232, 7.023, 24.872], [5.311, 9.024, 21.232], [5.233, 9.831, 24.818], [9.093, 7.738, 18.709], [1.952, 0.7, 20.636], [9.264, 2.912, 15.386], [3.405, 9.556, 20.733], [10.15, 3.266, 19.018], [8.245, 2.396, 19.499], [10.478, 4.622, 22.864], [10.475, 7.345, 23.059], [10.486, 9.873, 22.86], [1.555, 5.802, 20.506], [1.733, 9.828, 24.815], [3.315, 5.02, 20.826], [3.478, 4.623, 22.866], [3.054, 2.103, 19.389], [10.479, 2.097, 23.058], [6.524, 4.943, 20.826], [0.513, 10.071, 18.64], [3.479, 7.343, 23.062], [8.727, 4.582, 24.82], [6.562, 1.22, 19.988], [6.983, 7.341, 23.053], [5.753, 0.729, 18.049], [0.158, 4.435, 20.678], [3.445, 4.03, 19.129], [1.733, 1.77, 24.868], [3.482, 0.624, 24.443], [0.158, 3.38, 16.909], [8.725, 7.026, 24.879], [7.028, 2.039, 14.761], [8.965, 0.6, 20.475], [8.698, 3.455, 21.219], [3.485, 9.868, 22.861], [6.979, 5.875, 24.448], [8.727, 3.212, 23.347], [1.839, 3.295, 21.158], [1.581, 8.71, 21.277], [1.676, 6.01, 14.838], [8.714, 6.885, 15.803], [6.978, 0.626, 24.447], [8.728, 8.462, 23.344], [9.445, 6.095, 20.637], [1.726, 4.578, 24.82], [8.733, 9.834, 24.812], [2.174, 7.703, 17.006], [7.666, 8.201, 17.226], [1.728, 8.459, 23.344], [5.673, 0.024, 16.067], [4.509, 2.21, 17.82], [5.126, 3.534, 21.297], [5.227, 1.775, 24.874], [5.228, 3.214, 23.346], [5.232, 8.46, 23.345], [1.723, 7.02, 24.874], [6.98, 9.871, 22.863], [10.474, 5.874, 24.45], [7.069, 9.944, 20.647], [4.184, 0.41, 19.493], [1.73, 3.212, 23.344], [3.476, 5.873, 24.451], [9.254, 4.816, 17.098], [8.727, 1.774, 24.874], [6.98, 4.619, 22.865], [0.276, 10.161, 20.702], [8.59, 9.552, 16.239], [8.666, 7.254, 20.084], [3.389, 7.786, 17.864], [7.201, 6.893, 20.148], [7.334, 4.68, 15.45], [3.626, 4.593, 15.592], [4.966, 9.16, 15.89], [5.069, 4.485, 17.389], [4.238, 9.099, 17.332], [1.479, 10.24, 16.277], [1.731, 1.696, 17.914], [4.31, 6.608, 17.807], [3.13, 8.201, 19.3], [7.102, 6.089, 17.421], [7.566, 1.595, 17.579], [0.884, 0.439, 17.444], [4.94, 6.08, 20.718], [1.579, 8.335, 14.803], [3.936, 8.997, 14.818], [8.169, 5.623, 16.43], [6.81, 9.403, 18.698], [1.592, 4.822, 17.127], [1.337, 3.507, 15.196], [6.046, 8.091, 15.923], [6.947, 3.922, 19.172], [2.119, 4.785, 15.634], [8.825, 8.542, 21.052]]}, "structure_after_r2SCAN": {"cell_angstrom": [10.5, 10.5, 30.0], "elements": "Si O O O O Si Si O O O Si O Si O O Si Si O Si Si O O O O O O O Si O O Si O O O O O O O Si O Si Si O O Si O Si O O O O Si O O O O Si O O O Si O O Si O O Si O O Si Si Si O Hf Hf O O O O O O O O Hf O Hf O O O O O Hf O Hf O Hf O O O O O Hf Hf O O Hf Hf O O O O O Hf Hf O O O O Hf Hf O O O O Hf Hf O O O O Hf Hf O O Hf Hf O Hf Hf O O O Hf O P P O O O P Pr O O O O O O O P O Pr O P O O O O O P O", "tags": "00000101101101110010101010110010110000110110010101101101111000011010010022122212111111222121212112212111221211122211112212211211122222211221221111111111111111111111111111", "positions_angstrom": [[2.89, 8.423, 5.696], [7.888, 6.806, 6.044], [8.286, 2.009, 7.023], [9.665, 8.575, 5.548], [4.387, 8.602, 5.121], [8.216, 3.23, 14.687], [6.776, 9.222, 8.578], [4.174, 3.37, 9.697], [0.151, 4.793, 12.483], [8.072, 8.752, 7.714], [9.312, 0.016, 12.402], [0.342, 5.699, 10.029], [1.938, 3.24, 6.763], [7.296, 0.026, 9.377], [8.635, 6.359, 12.811], [9.25, 5.827, 9.789], [1.843, 8.073, 8.237], [3.144, 2.26, 6.284], [8.306, 7.63, 11.885], [1.388, 6.0, 6.238], [6.208, 2.087, 10.457], [4.971, 0.527, 5.531], [1.91, 8.685, 12.518], [1.742, 9.541, 5.339], [8.614, 4.68, 10.76], [8.966, 5.626, 8.233], [8.68, 7.244, 10.33], [9.037, 4.864, 12.343], [0.643, 9.047, 7.696], [0.4, 2.81, 6.459], [0.599, 1.002, 9.881], [2.182, 4.626, 6.0], [4.168, 7.923, 11.336], [8.321, 3.715, 13.158], [7.006, 9.18, 5.286], [5.868, 2.868, 5.975], [1.496, 6.551, 7.77], [10.315, 5.756, 5.94], [2.55, 7.854, 11.354], [6.109, 8.197, 9.612], [8.16, 8.385, 6.12], [6.773, 0.63, 10.807], [10.554, 1.093, 16.89], [10.125, 0.452, 6.068], [8.85, 5.644, 6.609], [2.121, 1.443, 9.874], [0.329, 9.528, 6.158], [2.042, 8.278, 9.81], [4.987, 1.571, 8.035], [7.978, 0.745, 11.836], [2.309, 6.253, 11.57], [9.874, 1.693, 7.04], [10.436, 0.488, 11.174], [5.583, 10.157, 11.306], [2.157, 7.042, 5.261], [6.736, 7.932, 12.094], [5.602, 8.536, 11.128], [1.893, 3.745, 10.957], [9.196, 8.921, 12.208], [5.635, 9.435, 7.451], [4.702, 1.822, 6.442], [6.578, 3.609, 8.337], [3.113, 8.473, 7.313], [1.188, 5.162, 11.312], [9.634, 0.43, 13.87], [1.97, 3.516, 8.348], [2.614, 3.047, 9.737], [10.328, 1.296, 8.525], [8.047, 4.34, 6.145], [5.519, 2.668, 9.141], [7.188, 3.207, 6.867], [5.518, 9.542, 5.838], [3.98, 1.9, 23.073], [10.979, 0.429, 24.466], [8.737, 0.764, 15.769], [7.475, 1.899, 23.077], [5.724, 4.387, 24.843], [5.73, 6.828, 24.894], [5.796, 8.853, 21.249], [5.731, 9.636, 24.839], [9.618, 7.538, 18.733], [2.395, 0.504, 20.586], [9.605, 2.763, 15.375], [3.895, 9.397, 20.767], [10.637, 3.048, 19.028], [8.732, 2.199, 19.545], [10.976, 4.427, 22.886], [10.974, 7.151, 23.08], [10.984, 9.678, 22.882], [2.064, 5.589, 20.533], [2.232, 9.633, 24.837], [3.833, 4.799, 20.843], [3.977, 4.428, 22.887], [3.485, 1.913, 19.332], [10.977, 1.902, 23.08], [7.034, 4.753, 20.853], [0.893, 9.928, 18.61], [3.977, 7.148, 23.083], [9.225, 4.387, 24.841], [7.041, 0.997, 20.02], [7.482, 7.146, 23.074], [6.207, 0.526, 18.121], [0.668, 4.232, 20.695], [3.939, 3.842, 19.113], [2.231, 1.575, 24.889], [3.98, 0.429, 24.464], [0.561, 3.205, 16.88], [9.223, 6.831, 24.9], [7.294, 1.961, 14.857], [9.445, 0.41, 20.532], [9.177, 3.269, 21.237], [3.983, 9.673, 22.882], [7.478, 5.681, 24.47], [9.226, 3.017, 23.368], [2.348, 3.085, 21.158], [2.089, 8.527, 21.287], [2.2, 5.867, 14.819], [9.204, 6.663, 15.866], [7.476, 0.431, 24.468], [9.227, 8.267, 23.365], [9.939, 5.878, 20.637], [2.225, 4.383, 24.842], [9.231, 9.64, 24.833], [2.826, 7.537, 16.981], [8.205, 8.053, 17.265], [2.227, 8.264, 23.365], [6.365, -0.145, 16.065], [4.977, 1.999, 17.793], [5.627, 3.351, 21.312], [5.725, 1.58, 24.896], [5.726, 3.019, 23.368], [5.73, 8.265, 23.366], [2.221, 6.826, 24.895], [7.478, 9.677, 22.885], [10.973, 5.679, 24.471], [7.572, 9.73, 20.683], [4.656, 0.268, 19.534], [2.228, 3.017, 23.366], [3.974, 5.679, 24.473], [9.627, 4.577, 17.191], [9.225, 1.58, 24.895], [7.478, 4.424, 22.886], [0.746, 9.941, 20.696], [9.1, 9.395, 16.253], [9.179, 7.059, 20.108], [4.011, 7.658, 17.869], [7.709, 6.738, 20.201], [7.703, 4.552, 15.554], [4.051, 4.403, 15.704], [5.592, 9.024, 15.863], [5.573, 4.301, 17.442], [4.851, 9.0, 17.309], [1.867, 10.023, 16.249], [2.167, 1.496, 17.837], [4.946, 6.5, 17.849], [3.679, 8.106, 19.272], [7.561, 5.957, 17.519], [8.014, 1.428, 17.64], [1.276, 0.262, 17.397], [5.441, 5.877, 20.714], [2.236, 8.185, 14.829], [4.543, 8.937, 14.795], [8.595, 5.45, 16.524], [7.319, 9.213, 18.717], [1.948, 4.694, 17.122], [1.746, 3.385, 15.177], [6.611, 7.908, 15.873], [7.415, 3.72, 19.199], [2.551, 4.638, 15.662], [9.366, 8.345, 21.068]]}, "notes_on_the_results": {"known_limit": "Where our DFT code holds a lanthanide's 4f shell in the core, it uses pslibrary's PAW files with an added f projector. That projector was set by agreement with VASP, so a repeat in VASP isn't wholly independent. "}, "run_times": ["melt and quench of 2 cells with the learned potential PET-MAD, 64 runs (170 atoms): 2,153 to 7,219 s each on 4 vCPUs (AMD EPYC, Intel Xeon).", "r²SCAN relaxation in our DFT code, 128 runs (170 atoms): 154 to 1,458 s each on 16 vCPUs (AMD EPYC, Intel Xeon).", "HSE06 single point in our DFT code, 4 runs (170 atoms): 589 to 889 s each on 16 vCPUs (AMD EPYC, Intel Xeon)."]}